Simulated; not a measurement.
{"formula": "Sr6ZnNb2O12", "space_group": "C2/m", "property": "relaxed structure and formation energy", "method": {"name": "r²SCAN", "program": "dft", "known_error": "On oxides and halides in our tests, it missed measured formation enthalpies by 0.07 eV per atom and volumes by 1% on average. Its competing phases and elements may have used any of our builds. Put on one zero, their energies agreed within 0.13 meV per atom in nine of ten, but about one magnetic run in fifty ended in another state."}, "notes": ["The hull is built from a list of measured and predicted phases of these elements, in the same method. Most of those were relaxed by a learned potential and then loosely by DFT, which in a few left the potential's cell as it was.", "In our tests the cohesive energies of 22 transition metals missed by 0.4 eV per atom on average, and a compound carries its elements' errors in proportion.", "A label such as Sr1 counts that element's sites, in the structure's order.", "The formation energy is relative to fcc Sr (ferromagnetic in r²SCAN, unlike the real metal; the moments lower that metal by about 8 meV per Sr atom), hcp Zn, bcc Nb and O₂ molecules.", "Our list of phases has no other structure of this formula, so none was compared.", "The gap in r²SCAN is typically 20 to 30% too narrow, by our tests."], "caution": "Some of these results are doubtful; see the notes after them.", "structure": {"cell": {"a": 16.893, "b": 5.642, "c": 6.949, "beta": 113.91}, "sites": [["Sr", "4i", 0.1093, 0, 0.7089], ["Sr", "4i", 0.2039, 0, 0.2942], ["Sr", "4i", 0.4505, 0, 0.7092], ["Zn", "2a", 0, 0, 0], ["Nb", "4i", 0.3358, 0, 0.0017], ["O", "4e", 0.25, 0.25, 0], ["O", "4i", 0.0574, 0, 0.3376], ["O", "4i", 0.2807, 0, 0.6826], ["O", "4i", 0.3864, 0, 0.317], ["O", "8j", 0.086, 0.2566, 0.0009]], "relaxed_in": "r²SCAN", "before_relaxation": {"source": "a guess, made by putting other elements into another crystal's structure, and relaxing or resizing it with learned potentials", "space_group": "C2/m", "cell": {"a": 16.923, "b": 5.65, "c": 6.936, "beta": 114.01}, "sites": [["Sr", "4i", 0.1098, 0, 0.7091], ["Sr", "4i", 0.2042, 0, 0.2921], ["Sr", "4i", 0.4506, 0, 0.711], ["Zn", "2a", 0, 0, 0], ["Nb", "4i", 0.3358, 0, 0.002], ["O", "4e", 0.25, 0.25, 0], ["O", "4i", 0.057, 0, 0.3355], ["O", "4i", 0.28, 0, 0.6821], ["O", "4i", 0.3854, 0, 0.3181], ["O", "8j", 0.0861, 0.2573, 0.0003]]}}, "values": {"formation_energy_eV_per_atom": -3.001, "energy_above_hull_meV_per_atom": 0, "cohesive_energy_eV_per_atom": 5.82, "band_gap_eV": 2.54, "density_g_per_cm3": 5.32, "volume_Å3_per_atom": 14.41, "magnetic_order": "none", "dimensions_of_bonding": 3, "is_polar": false, "nearest_neighbours_Å": {"Nb–O": 1.91, "Zn–O": 2.05, "Sr–O": 2.36}, "neighbours": {"Sr1": "9 O (1 at 2.36 and 8 at 2.65 to 2.97 Å)", "Sr2 and Sr3": "9 O at 2.48 to 3.02 Å", "Zn": "6 O (4 at 2.05 and 2 at 2.14 Å) [ZnO₆ octahedron]", "Nb": "6 O at 1.91 to 2.03 Å [NbO₆ octahedron]", "O1": "2 Nb at 2.02 Å (180° apart) and 4 Sr (2 at 2.80 and 2 at 2.84 Å)", "O2": "1 Zn at 2.14 Å and 5 Sr at 2.36 to 2.84 Å", "O3 and O4": "1 Nb at 2.00 to 2.03 Å and 5 Sr (1 at 2.48 to 2.49 and 4 at 2.80 to 3.02 Å)", "O5": "1 Nb at 1.91 Å, 1 Zn at 2.05 Å (Nb–O–Zn 179°) and 4 Sr at 2.63 to 2.73 Å"}, "shortest_distances_of_other_pairs_Å": {"Sr–Zn": 3.21, "Sr–Nb": 3.33, "Sr–Sr": 3.66, "Zn–Nb": 3.96}, "lowest_mixture_of_other_formulas": [{"formula": "Sr6Nb2O11", "space_group": "P1", "share_of_atoms": 0.679, "formation_energy_eV_per_atom": -3.145, "structure_is_from": "Alexandria"}, {"formula": "Sr3ZnNb2O9", "space_group": "P-3m1", "share_of_atoms": 0.179, "formation_energy_eV_per_atom": -3.0, "structure_is_from": "the Materials Project"}, {"formula": "SrZnO2", "space_group": "Pnma", "share_of_atoms": 0.143, "formation_energy_eV_per_atom": -2.323, "structure_is_from": "the Materials Project"}], "energy_above_that_mixture_meV_per_atom": 0}, "notes_on_the_results": {"notes": ["A learned potential took the relaxation's first steps, and DFT finished it. Its relaxation looked for no distortion of lower symmetry, except any that an order of spins or orbitals brings. A separate calculation of its harmonic phonons, in the same method, gave an imaginary mode. That may mean that the crystal would distort at 0 K. These values are for the structure as given.", "Through its 9 O, Sr1 shares faces with 5 Sr, 1 Zn and 3 Nb, edges with 4 Sr, and corners with 8 Sr and 1 Zn. Through its 9 O, Sr2 shares faces with 5 Sr, 1 Zn and 3 Nb, edges with 4 Sr, and corners with 8 Sr and 1 Nb. Through its 9 O, Sr3 shares faces with 5 Sr, 2 Zn and 2 Nb, edges with 4 Sr, and corners with 8 Sr and 1 Nb. Through its 6 O, Zn shares faces with 8 Sr, and corners with 2 Sr and 4 Nb. Through its 6 O, Nb shares faces with 8 Sr, and corners with 2 Sr, 2 Zn and 2 Nb (Nb–O–Nb 180°).", "The relaxed crystal is itself among the listed phases, one built by analogy with a form of Sr₆ZnRu₂O₁₂.", "No moments survive from a start with parallel spins.", "Whether the band gap is direct is left open, since the calculated cell is nearly 3 copies of a smaller one, whose bands it folds together."]}, "run_times": {"relaxation_and_ground_state": ["The learned potential PET-MAD, first guess at the structure, which DFT may not use (21 atoms): 19 s on 4 vCPUs (AMD EPYC).", "r²SCAN single point (21 atoms, 32 k-points, spin-polarised): 21 s on 4 vCPUs (AMD EPYC).", "r²SCAN single point (21 atoms, 144 k-points): 14 s on 16 vCPUs (AMD EPYC).", "r²SCAN relaxation (21 atoms, 32 k-points, 5 steps): 11 s on 16 vCPUs (AMD EPYC).", "r²SCAN single point with band energies, 2 runs (21 atoms, 32 k-points): 11 s (bands at 37 k-points) and 21 s (bands at 86 k-points) on 16 vCPUs (AMD EPYC).", "r²SCAN single point with band energies (21 atoms, 32 k-points, bands at 20 k-points): 16 s on 4 vCPUs (AMD EPYC).", "Together these used 19 vCPU-minutes."]}}